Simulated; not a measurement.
{"formula": "Sc3IrO7", "space_group": "C222_1", "property": "relaxed structure and formation energy", "method": {"name": "r²SCAN", "program": "our DFT code", "known_error": "On oxides and halides in our tests, it missed measured formation enthalpies by 0.07 eV per atom and volumes by 1% on average. Its competing phases and elements may have used any of our builds. Put on one zero, their energies agreed within 0.13 meV per atom in nine of ten, but about one magnetic run in fifty ended in another state."}, "notes": ["A learned potential took the relaxation's first steps, and DFT finished it. No distortion of lower symmetry was looked for, except any that an order of spins or orbitals brings, so the crystal may be unstable against one.", "The values with spin–orbit coupling rest on a further run, with no atom moved and the spins started along c. All the others leave it out. In our tests on six compounds, our DFT code and VASP differed by 0.01 eV per atom on average in the coupling's effect on the formation energy.", "The hull is built from a list of measured and predicted phases of these elements, in the same method. Most of those were relaxed by a learned potential and then loosely by DFT, which in a few left the potential's cell as it was.", "In our tests the cohesive energies of 22 transition metals missed by 0.4 eV per atom on average, and a compound carries its elements' errors in proportion.", "A label such as Sc1 counts that element's sites, in the structure's order.", "The formation energy is relative to hcp Sc (ferromagnetic in r²SCAN, unlike the real metal; the moments lower that metal by about 40 meV per Sc atom), fcc Ir and O₂ molecules.", "Our list of phases has no other structure of this formula, so none was compared.", "Its gap is called direct or indirect in the zone of the magnetic cell, which is twice as large as the crystal's primitive cell and folds its bands.", "The magnetic orders were compared without spin–orbit coupling, which is strong on Ir, and can change which is lowest.", "r²SCAN can choose the wrong magnetic order, or give one to a crystal that really has none."], "caution": "Some of these results are doubtful; see the notes after them.", "values": {"formation_energy_eV_per_atom": -2.828, "energy_above_hull_meV_per_atom": 62, "cohesive_energy_eV_per_atom": 6.38, "band_gap_eV": 0.43, "gap_is_direct": false, "least_direct_gap_eV": 0.44, "density_g_per_cm3": 5.89, "volume_Å3_per_atom": 11.25, "magnetic_order": "antiferromagnetic", "kind_of_order_is_decided_in_this_method": true, "net_moment_μB_per_formula_unit": 0.0, "formation_energy_with_spin_orbit_eV_per_atom": -2.839, "band_gap_with_spin_orbit_eV": 0.34, "dimensions_of_bonding": 3, "is_polar": false, "nearest_neighbours_Å": {"Ir–O": 1.91, "Sc–O": 2.08}, "neighbours": {"Sc1": "8 O (6 at 2.19 to 2.24 and 2 at 2.77 Å) [distorted ScO₈ cube]", "Sc2": "7 O at 2.08 to 2.26 Å", "Ir": "6 O (2 at 1.91, 2 at 1.93 and 2 at 1.97 Å) [IrO₆ octahedron, angles 79 to 101°]", "O1 and O3": "4 Sc at 2.08 to 2.24 Å", "O2": "2 Ir at 1.93 Å (128° apart) and 2 Sc at 2.24 Å", "O4": "1 Ir at 1.91 Å and 3 Sc (1 at 2.09, 1 at 2.23 and 1 at 2.77 Å)", "O5": "1 Ir at 1.97 Å and 3 Sc (1 at 2.10, 1 at 2.22 and 1 at 2.26 Å)"}, "shortest_distances_of_other_pairs_Å": {"Sc–Sc": 3.33, "Sc–Ir": 3.33, "Ir–Ir": 3.48}, "lowest_mixture_of_other_formulas": [{"formula": "Sc2O3", "space_group": "Ia-3", "share_of_atoms": 0.682, "formation_energy_eV_per_atom": -3.857, "structure_is_from": "the Materials Project"}, {"formula": "IrO2", "space_group": "P4_2/mnm", "share_of_atoms": 0.273, "formation_energy_eV_per_atom": -0.949, "structure_is_from": "the Materials Project"}, {"formula": "O2", "space_group": "C2/m", "share_of_atoms": 0.045, "formation_energy_eV_per_atom": -0.028, "structure_is_from": "the Materials Project"}], "energy_above_that_mixture_meV_per_atom": 62}, "structure": {"cell": {"a": 7.155, "b": 9.945, "c": 6.954}, "sites": [["Sc", "4a", 0.034, 0, 0], ["Sc", "8c", 0.2325, 0.2648, 0.7546], ["Ir", "4a", 0.5014, 0, 0], ["O", "4b", 0, 0.1316, 0.25], ["O", "4b", 0, 0.5849, 0.25], ["O", "4b", 0, 0.8605, 0.25], ["O", "8c", 0.1943, 0.3695, 0.0352], ["O", "8c", 0.2104, 0.3756, 0.4725]], "relaxed_in": "r²SCAN", "before_relaxation": {"source": "a calculated one from the Alexandria database", "space_group": "C222_1", "cell": {"a": 7.237, "b": 10.059, "c": 7.014}, "sites": [["Sc", "4a", 0.0398, 0, 0], ["Sc", "8c", 0.2322, 0.2649, 0.7557], ["Ir", "4a", 0.5012, 0, 0], ["O", "4b", 0, 0.1309, 0.25], ["O", "4b", 0, 0.5873, 0.25], ["O", "4b", 0, 0.8608, 0.25], ["O", "8c", 0.1911, 0.3676, 0.0371], ["O", "8c", 0.2111, 0.3755, 0.4724]]}}, "notes_on_the_results": {"notes": ["In a separate calculation of its elastic constants at 0 K, a strain lowered the structure's energy, so it came out mechanically unstable. These values are for it undistorted.", "Through its 8 O, Sc1 shares edges with 10 Sc and 2 Ir. Through its 7 O, Sc2 shares edges with 7 Sc and 2 Ir, and corners with 1 Sc and 2 Ir. Through its 6 O, Ir shares edges with 6 Sc, and corners with 4 Sc and 2 Ir (Ir–O–Ir 128°).", "Spin–orbit coupling changes the gap by at most a third, and on average narrows the direct gaps by under a third of the least one, so the bands are taken not to be inverted by it. Its band edges weren't searched for again with spin–orbit coupling, so its gap with that may be too wide.", "Without a U, the gap in r²SCAN of a compound with moments on an open d shell can be several times too narrow.", "By the formula's charges, its Ir has four 5d electrons, and in an octahedron spin–orbit coupling usually leaves such an ion with no moment (J = 0). So the real crystal may well have no moments on Ir, and no order of them. In our tests K₂OsBr₆ and Ba₂YIrO₆ kept their moments even with the coupling, though both are really non-magnetic (Warzanowski et al., doi:10.1103/PhysRevB.108.125120, 2023; and Hammerath et al., arXiv:1707.06027, 2017)."]}, "run_times": {"relaxation_and_ground_state": ["The learned potential PET-MAD, first guess at the structure, which DFT may not use (22 atoms): 14 s on 4 vCPUs (AMD EPYC).", "Our DFT code, r²SCAN single point, 2 runs (22 atoms): 19 s (128 k-points, light settings) and 29 s (48 k-points, spin-polarised) on 4 vCPUs (AMD EPYC).", "Our DFT code, r²SCAN single point, 13 runs (spin-polarised): from 15 s (22 atoms, 128 k-points, light settings) to 53 s (44 atoms, 64 k-points, light settings) on 16 vCPUs (AMD EPYC), summing to 7.5 min.", "Our DFT code, r²SCAN relaxation, 2 runs (spin-polarised, 6 steps): 35 s (22 atoms, 180 k-points) and 36 s (44 atoms, 36 k-points) on 16 vCPUs (AMD EPYC).", "Our DFT code, r²SCAN single point with band energies, 4 runs (44 atoms, spin-polarised): from 29 s (24 k-points, bands at 11 k-points) to 1.9 min (90 k-points, bands at 73 k-points) on 16 vCPUs (AMD EPYC), summing to 3.9 min.", "Our DFT code, r²SCAN+SOC single point with band energies (44 atoms, 24 k-points, bands at 11 k-points): 5.9 min on 16 vCPUs (AMD EPYC).", "Together these used 5.0 vCPU-hours."]}}